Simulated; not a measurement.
{"formula": "SrPdGa", "space_group": "Pbcm", "property": "optical response and colour of a metal", "method": {"name": "r²SCAN", "program": "dft", "known_error": "In our tests on 21 metals, its reflectance near 633 nm missed the measured one by 4 percentage points in the median, but by 19 to 28 in copper, TiN and AuAl₂, and in an earlier test by 38 in VN."}, "notes": ["The spectrum is that of independent particles, without local fields or spin–orbit coupling. The free electrons' damping isn't calculated, but taken as 0.1 eV. The transitions between bands are smeared by 0.1 eV, and their lifetimes, which would smooth peaks and dips, are left out.", "A reflectance is a flat surface's at normal incidence, and the colour is that of its mirror reflection in daylight. They and ε are means over polarisations. The film is free-standing and has that mean ε, and the sunlight is AM1.5G. The sphere is far smaller than the wavelength, and a value for a range is a mean over photon energy.", "The lowest plasmon is taken as the first energy at which ε₁ rises through zero with an ε₂ under 2, or under 5 if that zero is sharp. The strongest peak of energy loss can lie far higher. Over 8 eV ε₁ often grazes zero, so the plasmon can be many eV wide, and another zero could have counted. Its energy hasn't been tested against measurement."], "values": {"unscreened_plasma_energy_of_free_electrons_eV": 3.3, "least_unscreened_plasma_energy_over_polarisations_eV": 1.61, "polarisation_of_plasmon_and_onset": "along b", "lowest_plasmon_eV": 10.85, "interband_onset_eV": null, "reflectance_percent": {"450 nm": 56, "550 nm": 62, "633 nm": 62, "650 nm": 61}, "permittivity_at_633_nm": {"ε1": -6.9, "ε2": 19}, "interband_ε2": {"0.5 eV": 52, "0.75 eV": 45, "1 eV": 33, "1.25 eV": 25, "1.5 eV": 21, "2 eV": 18, "3 eV": 6.3, "5 eV": 5.4}, "plasmonic_quality_−ε1/ε2_at_633_nm": 0.36, "colour_CIELAB": {"L*": 83, "a*": -2, "b*": 5, "C*": 5}, "sunlight_absorbed_by_an_opaque_piece_percent": 41, "daylight_through_a_10_nm_film_percent": 29, "width_of_hyperbolic_range_eV": 0.0, "absorption_of_a_small_sphere_in_water_um2_per_um3": {"400 to 700 nm": 24, "700 to 1350 nm": 5.0}, "mean_interband_ε2_from_800_to_2500_nm": 35}, "structure": {"cell": {"a": 5.932, "b": 7.938, "c": 5.791}, "sites": [["Sr", "4d", 0.1445, 0.0944, 0.25], ["Pd", "4d", 0.3741, 0.4759, 0.25], ["Ga", "4c", 0.6021, 0.25, 0]], "relaxed_in": "r²SCAN", "starting_structure": "a calculated one, made by putting other elements into a structure from the Materials Project or the Crystallography Open Database and relaxing it with the learned potential PET-OMat"}, "ground_state": {"method": "r²SCAN", "program": "dft", "energy_above_hull_meV_per_atom": 51, "magnetic_order": "none"}, "notes_on_the_results": {"notes": ["The free electrons' plasma energy is 3.30 eV (1.6 along a, 4.3 along b and 3.4 along c). The plasmon is given for light polarised along b, where the crystal conducts best. That polarisation's ε₁ first rises through zero at 4.50 eV, but with an ε₂ of 4.5 that is too damped to count as a plasmon. With such a loss a zero counts only if its width is under a fifth of its energy, and this one's width is 1.73 eV. The lowest zero that is sharp, or has little loss, is the plasmon at 10.85 eV.", "For light polarised along b, the ε₂ of the transitions between bands is already over 1 at 0.3 eV, the lowest energy that is looked at, so no onset is given. A clear window, in which it stays under 1 just above the plasmon, is looked for only where the plasmon lies under 5 eV.", "At 633 nm, by axis, ε is 5.4 + 19i along a, −13 + 20i along b and −13 + 19i along c. Depending on the polarisation, it reflects 49% along a, 68% along b and 69% along c, a contrast of 20 points.", "The absorption of a small sphere of it in water has no strong, clear peak between 0.5 and 5 eV, but rises to 85 μm² per μm³ by 5 eV. The sphere's plasmon needs ε₁ near −3.5 and a small ε₂.", "From 0.3 eV, the lowest energy that is looked at, to 2.35 eV, ε₁ is negative for one polarisation and positive for another, and that is the widest of several such stretches. But to count as hyperbolic it has to be larger in size than ε₂ in both, and no such range is 0.05 eV wide. Within that stretch it comes nearest at 1.80 eV, where ε is 8.7 + 18i along a, −9.9 + 24i along b and −12 + 24i along c.", "The remaining notes are on the crystal's structure and ground state.", "The crystal lies 51 meV per atom above another structure of this formula, one built by analogy with a form of LaNiGa, in space group P2_1/c."]}, "run_times": {"this_property": ["r²SCAN single point with independent-particle optics (12 atoms, 216 k-points, 201 bands, k·p interpolation between the k-points): 4.8 min on 4 vCPUs (Intel Xeon)."]}}